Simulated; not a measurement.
{"formula": "CsTe4Se2", "space_group": "P1", "property": "electric field gradients and quadrupole couplings", "method": {"name": "r²SCAN+rVV10", "program": "dft", "known_error": "In our tests on 74 crystals, 83 quadrupole couplings of various elements lay typically 10% from the measured ones, and within 25% four times in five, though small ones can be far off."}, "notes": ["The gradients are for atoms at rest. Vzz is the tensor's principal value of largest size. A coupling is the size of eQVzz/h, for the isotope's tabulated quadrupole moment Q (Stone, IAEA, INDC(NDS)-0833, 2021). A site's number counts its element's sites in the structure's order.", "Spin–orbit coupling is left out, which can move the gradients at and beside Te. In our tests it moved some heavy elements' by next to nothing, and Bi's in Bi₂Se₃ by over half.", "The remaining notes are on the crystal's structure and ground state.", "Without spin–orbit coupling, a narrow gap in r²SCAN+rVV10 of a compound of Sb, Te, Hg or Tl can be too wide as well as too narrow."], "caution": "Some of these results are doubtful; see the notes after them.", "structure": {"cell": {"a": 7.226, "b": 8.436, "c": 9.552, "alpha": 105.97, "beta": 108.8, "gamma": 91.87}, "sites": [["Cs", "1a", 0, 0, 0], ["Cs", "1a", 0.3469, 0.7268, 0.6366], ["Te", "1a", 0.1582, 0.4142, 0.8419], ["Te", "1a", 0.2633, 0.6211, 0.1451], ["Te", "1a", 0.4674, 0.2552, 0.5646], ["Te", "1a", 0.5281, 0.2381, 0.8609], ["Te", "1a", 0.5956, 0.1179, 0.1926], ["Te", "1a", 0.7599, 0.5302, 0.2585], ["Te", "1a", 0.816, 0.7286, 0.5576], ["Te", "1a", 0.8723, 0.1091, 0.4741], ["Se", "1a", 0.0903, 0.425, 0.2659], ["Se", "1a", 0.1773, 0.0066, 0.4065], ["Se", "1a", 0.4886, 0.8177, 0.0333], ["Se", "1a", 0.803, 0.5534, 0.7402]], "relaxed_in": "r²SCAN+rVV10", "starting_structure": "a calculated one from the Alexandria database"}, "values": {"sites": {"Cs1": {"Vzz_1e21_V_per_m2": -4.09, "asymmetry": 0.32, "Vzz_axis": "at 84° to its shortest bond (to Se)", "isotope": "133Cs", "quadrupole_coupling_size_MHz": 0.339, "highest_NQR_line_MHz": 0.072}, "Cs2": {"Vzz_1e21_V_per_m2": -3.69, "asymmetry": 0.77, "Vzz_axis": "at 24° to its shortest bond (to Se)", "isotope": "133Cs", "quadrupole_coupling_size_MHz": 0.306, "highest_NQR_line_MHz": 0.061}, "Te1": {"Vzz_1e21_V_per_m2": -93.1, "asymmetry": 0.19}, "Te2": {"Vzz_1e21_V_per_m2": -83.9, "asymmetry": 0.33}, "Te3": {"Vzz_1e21_V_per_m2": -80.5, "asymmetry": 0.46}, "Te4": {"Vzz_1e21_V_per_m2": 64.2, "asymmetry": 0.79}, "Te5": {"Vzz_1e21_V_per_m2": -81.5, "asymmetry": 0.26}, "Te6": {"Vzz_1e21_V_per_m2": -85.5, "asymmetry": 0.25}, "Te7": {"Vzz_1e21_V_per_m2": -81.6, "asymmetry": 0.46}, "Te8": {"Vzz_1e21_V_per_m2": -80.4, "asymmetry": 0.47}, "Se1": {"Vzz_1e21_V_per_m2": -37.6, "asymmetry": 0.92}, "Se2": {"Vzz_1e21_V_per_m2": -43.2, "asymmetry": 0.55}, "Se3": {"Vzz_1e21_V_per_m2": 40.5, "asymmetry": 0.5}, "Se4": {"Vzz_1e21_V_per_m2": 35.1, "asymmetry": 0.66}}}, "ground_state": {"method": "r²SCAN+rVV10", "program": "dft", "energy_above_hull_meV_per_atom": 56, "magnetic_order": "none"}, "notes_on_the_results": {"notes": ["Where the asymmetry is near 1, Vzz's sign and axis say little.", "The remaining notes are on the crystal's structure and ground state.", "The crystal's relaxation moved far from the starting structure."]}, "run_times": {"this_property": ["r²SCAN+rVV10 single point with electric field gradients (14 atoms, 80 k-points): 40 s on 16 vCPUs (Intel Xeon)."]}}